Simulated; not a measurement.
{"formula": "Rh6PdPt2", "space_group": "P4_2/mnm", "property": "magnetic ground state among collinear orders", "method": {"name": "r²SCAN", "program": "dft", "known_error": "On metals with no moment on V to Ni or in an f shell in our tests, it told rightly whether a magnet has a net moment or is an antiferromagnet in 4 of 7, gave moments to 7 of 18 that have no magnetic order, and made weak magnets' moments several times too large. Its competing phases and elements may have used any of our builds. Put on one zero, their energies agreed within 0.13 meV per atom in nine of ten, but about one magnetic run in fifty ended in another state."}, "notes": ["The moments are spins alone, and a site's is that within a sphere whose radius is about 0.4 of its atom's shortest bond.", "A label such as Rh1 counts that element's sites, in the structure's order.", "The polarisation is averaged over about 0.1 eV.", "The values leave out spin–orbit coupling."], "caution": "Some of these results are doubtful; see the notes after them.", "structure": {"cell": {"a": 8.154, "c": 3.845}, "sites": [["Rh", "4f", 0.3306, 0.3306, 0], ["Rh", "8i", 0.0014, 0.3381, 0], ["Pd", "2a", 0, 0, 0], ["Pt", "4g", 0.3315, 0.6685, 0]], "relaxed_in": "r²SCAN", "starting_structure": "a calculated one from the Alexandria database"}, "values": {"magnetic_order": "ferromagnetic", "kind_of_order_is_decided_in_this_method": false, "net_moment_μB_per_formula_unit": 0.68, "magnetisation_T": 0.062, "site_moments_μB": {"Rh1": 0.1, "Rh2": 0.09, "Pd": 0.04, "Pt": 0.04}, "spin_polarisation_at_fermi_level_percent": 8, "list_of_orders": [{"order": "parallel spins", "energy_meV_per_magnetic_atom": 0}, {"order": "no moments", "energy_meV_per_magnetic_atom": 1.6}]}, "ground_state": {"method": "r²SCAN", "program": "dft", "energy_above_hull_meV_per_atom": 29}, "notes_on_the_results": {"notes": ["By their coarse meshes of k-points, the list's energies can be several meV off.", "The magnetic order is undecided, since the lowest states are too close to rank with confidence. One of them has no moments, and the values are for another. DFT often gives a metal weak moments that the real one lacks, so this one's may not be real.", "This is the lowest state found from 55 collinear starts. The list's distances and energies, per Rh, are from rougher runs with fewer k-points, on the structure relaxed from parallel spins. With the full k-points, and relaxed only where that promised a gain, the best other state lies within 0.1 meV per Rh of it.", "Its states at the Fermi level have no value with spin–orbit coupling, since the ground state and the further runs with it and without it don't all have the same net moment, which may or may not be the coupling's doing."]}}